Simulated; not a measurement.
{"formula": "K4Nb6O17", "space_group": "Pnma", "property": "relaxed structure and ground state", "method": {"name": "BLYP", "program": "dft", "in_general": "The crystal is relaxed with density functional theory in a plane-wave PAW code, using BLYP, a GGA functional, with spin. DFT starts from a learned potential's guess (PET-MAD or PET-OMat) where that lies near the starting structure, and from the starting structure too where the guess goes far. A few collinear magnetic orders are tried wherever a moment survives, and the relaxation keeps the starting symmetry unless such an order lowers it. All this is at 0 K, for perfectly ordered crystals, without zero-point energy, spin–orbit coupling, a Hubbard U or long-range dispersion forces."}, "values": {"volume_Å3_per_atom": 16.61, "density_g_per_cm3": 3.65, "formation_energy_eV_per_atom": -2.747, "band_gap_eV": 2.74, "least_direct_gap_eV": 2.74, "magnetic_order": "none"}, "structure": {"cell": {"a": 34.127, "b": 7.929, "c": 6.631}, "sites": [["K", "4c", 0.0178, 0.25, 0.2312], ["K", "4c", 0.0813, 0.25, 0.6685], ["K", "4c", 0.2183, 0.25, 0.315], ["K", "4c", 0.2813, 0.25, 0.8201], ["Nb", "4c", 0.4059, 0.25, 0.3462], ["Nb", "4c", 0.4505, 0.25, 0.8046], ["Nb", "8d", 0.1256, 0.0071, 0.2215], ["Nb", "8d", 0.1734, 0.0025, 0.7749], ["O", "4c", 0.0018, 0.25, 0.6381], ["O", "4c", 0.1198, 0.25, 0.1996], ["O", "4c", 0.1679, 0.25, 0.7567], ["O", "4c", 0.3437, 0.25, 0.2671], ["O", "4c", 0.3804, 0.25, 0.6834], ["O", "4c", 0.4301, 0.25, 0.0973], ["O", "4c", 0.454, 0.25, 0.5029], ["O", "8d", 0.0688, 0.5124, 0.2955], ["O", "8d", 0.108, 0.5138, 0.8965], ["O", "8d", 0.1489, 0.0025, 0.476], ["O", "8d", 0.1777, 0.0001, 0.071], ["O", "8d", 0.2235, 0.5232, 0.6976]], "relaxed_in": "BLYP", "starting_structure": "a measured one from the Crystallography Open Database", "before_relaxation": {"space_group": "Pna2_1", "cell": {"a": 33.21, "b": 6.46, "c": 7.83}, "sites": [["K", "4a", 0.0214, 0.2052, 0], ["K", "4a", 0.0819, 0.6661, 0.0043], ["K", "4a", 0.2177, 0.3547, 0.0033], ["K", "4a", 0.2209, 0.3489, 0.5058], ["Nb", "4a", 0.0499, 0.3198, 0.4928], ["Nb", "4a", 0.0954, 0.8631, 0.4925], ["Nb", "4a", 0.1252, 0.2442, 0.7553], ["Nb", "4a", 0.1272, 0.2325, 0.2395], ["Nb", "4a", 0.1741, 0.7941, 0.2464], ["Nb", "4a", 0.1741, 0.7983, 0.7542], ["O", "4a", 0.004, 0.6252, 0.9784], ["O", "4a", 0.0426, 0.017, 0.5188], ["O", "4a", 0.0683, 0.29, 0.24], ["O", "4a", 0.068, 0.3289, 0.7314], ["O", "4a", 0.0737, 0.6126, 0.4762], ["O", "4a", 0.1026, 0.9271, 0.2657], ["O", "4a", 0.1099, 0.9082, 0.7353], ["O", "4a", 0.1169, 0.2186, 0.9975], ["O", "4a", 0.1209, 0.1888, 0.4943], ["O", "4a", 0.1445, 0.5024, 0.7411], ["O", "4a", 0.1536, 0.4838, 0.2353], ["O", "4a", 0.1561, 0.777, 0.5152], ["O", "4a", 0.1676, 0.7673, 0.0042], ["O", "4a", 0.1783, 0.0952, 0.7489], ["O", "4a", 0.1902, 0.0843, 0.2451], ["O", "4a", 0.2219, 0.7217, 0.7111], ["O", "4a", 0.2279, 0.7214, 0.268]]}}, "measured": ["The calculation began from the structure of COD 1001842 (Gasperin and Bihan, Journal of Solid State Chemistry, 1982, doi:10.1016/0022-4596(82)90251-1)."], "notes_on_the_results": {"notes": ["Relaxed K₄Nb₆O₁₇: space group Pnma, 108 atoms in the primitive cell, 16.61 Å³ per atom, 3.65 g/cm³", "The crystal began in space group Pna2_1 with 108 atoms in the primitive cell, and ended within 0.03 Å of this higher symmetry.", "Neighbours: K1 has 5 O (1 at 2.67, 3 at 2.75 and 1 at 3.20 Å) [1 more O at 3.49 Å]. K2 has 9 O at 2.72 to 3.38 Å [1 more O at 3.76 Å]. K3 has 10 O at 2.79 to 3.45 Å [1 more O at 4.08 Å]. K4 has 8 O at 2.94 to 3.28 Å [1 more O at 3.50 Å]. Nb1 and Nb3 have 6 O at 1.85 to 2.40 Å [NbO₆ octahedron, uneven bonds, angles 76 to 105°]. Nb2 has 6 O (5 at 1.79 to 2.06 and 1 at 2.52 Å) [NbO₆ octahedron, uneven bonds, angles 71 to 109°]. Nb4 has 6 O at 1.80 to 2.38 Å [NbO₆ octahedron, uneven bonds, angles 72 to 102°]. O1 has 1 Nb at 1.79 Å and 2 K at 2.72 and 2.75 Å. O2 has 2 Nb at 1.94 Å (165° apart). O3 has 2 Nb at 1.98 Å (167° apart) and 2 K at 3.01 and 3.40 Å. O4 has 3 Nb (2 at 2.09 and 1 at 2.19 Å). O5 has 4 Nb (2 at 2.06, 1 at 2.40 and 1 at 2.52 Å, the nearest two 162° apart). O6 has 2 Nb at 1.85 and 2.06 Å (173° apart) and 1 K at 3.20 Å. O7 has 2 Nb at 1.94 and 2.00 Å (119° apart) and 1 K at 2.67 Å. O8 has 2 Nb at 2.00 and 2.01 Å (114° apart) and 2 K at 2.75 and 3.26 Å. O9 has 3 Nb (1 at 1.96, 1 at 2.24 and 1 at 2.38 Å) and 1 K at 2.74 Å. O10 has 2 Nb at 1.87 and 2.15 Å (177° apart) and 3 K (1 at 3.26, 1 at 3.28 and 1 at 3.29 Å). O11 has 2 Nb at 1.97 and 2.04 Å (115° apart) and 2 K at 2.91 and 2.94 Å. O12 has 1 Nb at 1.80 Å and 4 K at 2.79 to 3.34 Å. The shortest Nb–Nb distance is 3.35 Å, K–K 3.62 Å and K–Nb 3.75 Å.", "DFT ends in this structure both from the starting structure and from a learned potential's guess.", "Formation energy: −2.747 eV per atom, from bcc K (space group Im-3m), bcc Nb (space group Im-3m) and O₂ molecules.", "Magnetism: no moments survive from a start with parallel spins.", "Band gap (BLYP): 2.74 eV, direct, at Γ."]}, "run_times": {"this_calculation": ["The learned potential PET-MAD, first guess at the structure, which DFT may not use (108 atoms): 39 s on 4 vCPUs (AMD EPYC).", "BLYP single point, 2 runs (108 atoms, 12 k-points, spin-polarised): 83 s to 4.7 min each on 16 vCPUs (AMD EPYC).", "BLYP relaxation, 3 runs (108 atoms): from 79 s (24 k-points, 2 steps) to 6.0 min (12 k-points, 14 steps) on 16 vCPUs, summing to 8.9 min.", "BLYP single point with band energies, 3 runs (108 atoms, 12 k-points): from 94 s (bands at 9 k-points) to 3.7 min (bands at 20 k-points) on 16 vCPUs (AMD EPYC), summing to 7.5 min.", "Together these used 6.0 vCPU-hours."]}}